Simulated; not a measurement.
{"formula": "ScSbS3", "space_group": "P2_1/m", "property": "shifts of the vibrations at Γ with pressure", "method": {"name": "harmonic modes at Γ, from force constants by displacements in r²SCAN+rVV10, in cells with 2% less and more volume, with the shape and atoms relaxed", "program": "The DFT code, with our own scripts for the modes and their slopes", "known_error": "In our tests on 14 insulators without moments, half of 62 measured slopes, all under 10 cm⁻¹ per GPa, were met within 0.4, and nine in ten within 1.1."}, "notes": ["A Grüneisen parameter is −d ln ν/d ln V, and a slope is that times the frequency over the bulk modulus, both at zero pressure and 0 K.", "In our tests, two codes' Grüneisen parameters differed by up to 0.15 for lines above 170 cm⁻¹, and mostly by up to 0.4 for those from 90 to 150, and none under 90 was compared. For a line near 90 cm⁻¹ that pressure softens fast, they were −5.9 and −4.4.", "Polar modes are taken at their transverse frequencies.", "The cell's angles change too, so the axes' changes needn't add up to the volume's.", "The values leave out spin–orbit coupling.", "The remaining notes are on the crystal's structure and ground state.", "Without spin–orbit coupling, a narrow gap in r²SCAN+rVV10 of a compound of Sb, Te, Hg or Tl can be too wide as well as too narrow."], "values": {"highest_mode_slope_cm-1_per_GPa": 3.7, "highest_mode_gruneisen_parameter": 0.35, "least_gruneisen_parameter_of_modes_from_50_cm-1": 0.0, "modes": [{"frequency_cm-1": 61, "symmetry": "Bg", "allowed_in": "Raman", "gruneisen_parameter": 1.2, "slope_cm-1_per_GPa": 2.3, "kinetic_energy_and_motion": "Sb 84%"}, {"frequency_cm-1": 73, "symmetry": "Ag", "allowed_in": "Raman", "gruneisen_parameter": 1.2, "slope_cm-1_per_GPa": 2.9, "kinetic_energy_and_motion": "Sb 79%, S 18%"}, {"frequency_cm-1": 74, "symmetry": "Ag", "allowed_in": "Raman", "gruneisen_parameter": 1.4, "slope_cm-1_per_GPa": 3.2, "kinetic_energy_and_motion": "Sb 66%, S 22%"}, {"frequency_cm-1": 96, "symmetry": "Au", "allowed_in": "infrared", "gruneisen_parameter": 0.4, "slope_cm-1_per_GPa": 1.4, "kinetic_energy_and_motion": "Sb 44%, S 28%, Sc 28%"}, {"frequency_cm-1": 99, "symmetry": "Bu", "allowed_in": "infrared", "gruneisen_parameter": 0.7, "slope_cm-1_per_GPa": 2.3, "kinetic_energy_and_motion": "Sc 40%, Sb 38%, S 22%"}, {"frequency_cm-1": 113, "symmetry": "Bg", "allowed_in": "Raman", "gruneisen_parameter": 0.0, "slope_cm-1_per_GPa": 0.1, "kinetic_energy_and_motion": "Sc 51%, S 44%"}, {"frequency_cm-1": 141, "symmetry": "Ag", "allowed_in": "Raman", "gruneisen_parameter": 0.8, "slope_cm-1_per_GPa": 3.7, "kinetic_energy_and_motion": "S 66%, Sc 24%"}, {"frequency_cm-1": 155, "symmetry": "Bu", "allowed_in": "infrared", "gruneisen_parameter": 0.8, "slope_cm-1_per_GPa": 3.9, "kinetic_energy_and_motion": "S 60%, Sb 34%"}, {"frequency_cm-1": 163, "symmetry": "Ag", "allowed_in": "Raman", "gruneisen_parameter": 0.5, "slope_cm-1_per_GPa": 2.8, "kinetic_energy_and_motion": "S 49%, Sc 41%"}, {"frequency_cm-1": 187, "symmetry": "Au", "allowed_in": "infrared", "gruneisen_parameter": 0.45, "slope_cm-1_per_GPa": 2.6, "kinetic_energy_and_motion": "S 95%"}, {"frequency_cm-1": 201, "symmetry": "Bg", "allowed_in": "Raman", "gruneisen_parameter": 0.76, "slope_cm-1_per_GPa": 4.8, "kinetic_energy_and_motion": "S 84%; stretches Sb–S and Sc–S"}, {"frequency_cm-1": 209, "symmetry": "Ag", "allowed_in": "Raman", "gruneisen_parameter": 1.04, "slope_cm-1_per_GPa": 6.9, "kinetic_energy_and_motion": "S 73%, Sc 27%; stretches Sc–S"}, {"frequency_cm-1": 209, "symmetry": "Bu", "allowed_in": "infrared", "gruneisen_parameter": 1.03, "slope_cm-1_per_GPa": 6.8, "kinetic_energy_and_motion": "S 91%; stretches Sc–S"}, {"frequency_cm-1": 224, "symmetry": "Bg", "allowed_in": "Raman", "gruneisen_parameter": 0.75, "slope_cm-1_per_GPa": 5.3, "kinetic_energy_and_motion": "S 85%; stretches Sc–S"}, {"frequency_cm-1": 226, "symmetry": "Au", "allowed_in": "infrared", "gruneisen_parameter": 0.68, "slope_cm-1_per_GPa": 4.9, "kinetic_energy_and_motion": "S 70%, Sc 26%; stretches Sc–S"}, {"frequency_cm-1": 236, "symmetry": "Au", "allowed_in": "infrared", "gruneisen_parameter": 0.61, "slope_cm-1_per_GPa": 4.5, "kinetic_energy_and_motion": "S 71%, Sc 28%; stretches Sc–S"}, {"frequency_cm-1": 237, "symmetry": "Ag", "allowed_in": "Raman", "gruneisen_parameter": 0.84, "slope_cm-1_per_GPa": 6.3, "kinetic_energy_and_motion": "S 58%, Sc 39%; stretches Sc–S"}, {"frequency_cm-1": 243, "symmetry": "Bg", "allowed_in": "Raman", "gruneisen_parameter": 0.7, "slope_cm-1_per_GPa": 5.3, "kinetic_energy_and_motion": "S 74%, Sc 22%; stretches Sc–S"}, {"frequency_cm-1": 246, "symmetry": "Bu", "allowed_in": "infrared", "gruneisen_parameter": 0.4, "slope_cm-1_per_GPa": 3.1, "kinetic_energy_and_motion": "S 63%, Sc 34%; stretches Sc–S"}, {"frequency_cm-1": 249, "symmetry": "Ag", "allowed_in": "Raman", "gruneisen_parameter": 0.64, "slope_cm-1_per_GPa": 5.0, "kinetic_energy_and_motion": "S 87%; stretches Sc–S"}, {"frequency_cm-1": 263, "symmetry": "Bu", "allowed_in": "infrared", "gruneisen_parameter": 0.4, "slope_cm-1_per_GPa": 3.3, "kinetic_energy_and_motion": "S 92%"}, {"frequency_cm-1": 288, "symmetry": "Ag", "allowed_in": "Raman", "gruneisen_parameter": 0.44, "slope_cm-1_per_GPa": 4.0, "kinetic_energy_and_motion": "S 91%"}, {"frequency_cm-1": 292, "symmetry": "Bu", "allowed_in": "infrared", "gruneisen_parameter": 0.24, "slope_cm-1_per_GPa": 2.2, "kinetic_energy_and_motion": "S 90%; stretches Sb–S and Sc–S"}, {"frequency_cm-1": 298, "symmetry": "Ag", "allowed_in": "Raman", "gruneisen_parameter": 0.41, "slope_cm-1_per_GPa": 3.9, "kinetic_energy_and_motion": "S 74%; stretches Sb–S and Sc–S"}, {"frequency_cm-1": 314, "symmetry": "Bu", "allowed_in": "infrared", "gruneisen_parameter": 0.3, "slope_cm-1_per_GPa": 3.0, "kinetic_energy_and_motion": "S 62%, Sc 23%, Sb 15%"}, {"frequency_cm-1": 324, "symmetry": "Bu", "allowed_in": "infrared", "gruneisen_parameter": 0.09, "slope_cm-1_per_GPa": 0.9, "kinetic_energy_and_motion": "S 48%, Sc 47%; stretches Sc–S"}, {"frequency_cm-1": 331, "symmetry": "Ag", "allowed_in": "Raman", "gruneisen_parameter": 0.35, "slope_cm-1_per_GPa": 3.7, "kinetic_energy_and_motion": "S 61%, Sc 27%"}], "bulk_modulus_GPa": 32, "percent_change_of_axes_for_1_percent_of_volume": {"a": 0.14, "b": 0.14, "c": 0.72}}, "structure": {"cell": {"a": 6.814, "b": 3.745, "c": 9.112, "beta": 90.61}, "sites": [["Sc", "2e", 0.068, 0.25, 0.1784], ["Sb", "2e", 0.4193, 0.25, 0.8013], ["S", "2e", 0.0942, 0.25, 0.6704], ["S", "2e", 0.4033, 0.25, 0.3361], ["S", "2e", 0.7871, 0.25, 0.9872]], "relaxed_in": "r²SCAN+rVV10", "starting_structure": "a calculated one from the Alexandria database"}, "ground_state": {"method": "r²SCAN+rVV10", "program": "dft", "energy_above_hull_meV_per_atom": 48, "magnetic_order": "none"}, "notes_on_the_results": {"notes": ["A separate calculation of its harmonic spectrum, by frozen waves, found no imaginary mode at its own wavevectors."]}, "run_times": {"this_property": ["r²SCAN+rVV10 relaxation in a fixed cell, 7 runs (10 atoms, 168 k-points): from 12 s (3 steps) to 19 s (6 steps) on 16 vCPUs (AMD EPYC), summing to 1.7 min.", "r²SCAN+rVV10 finite-difference Γ-point phonons with their ground state, 3 runs (10 atoms, 108 k-points): 63 to 71 s each on 16 vCPUs (AMD EPYC), summing to 3.4 min.", "Together these used 82 vCPU-minutes."]}}